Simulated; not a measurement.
{"formula": "V6ZnAl", "space_group": "Amm2", "property": "magnetic moments under pressure", "method": {"name": "r²SCAN, from cells of slightly less and more volume with the shape and atoms relaxed, at 0 K", "program": "dft", "known_error": "In our tests of r²SCAN on three strongly magnetic metals, the net moment's fall with pressure was within 12% of the measured one in two of them, but three times too small in YFe₂, and in 29 crystals whose d ln m/d ln V was 1 or more, another meta-GGA found no magnetic order in half, and typically differed by a factor of two in the rest."}, "notes": ["r²SCAN can give V, Cr or Mn moments that are too large, or that the real metal lacks, and may then make it far too soft. In one test, on ten metals in which a third or more of the atoms were of those elements and had at least 1 μB, three bulk moduli were 24 to 43% below the measured ones, and the rest within 18%.", "The remaining notes are on the crystal's structure and ground state.", "r²SCAN can give a metal moments that are too large, or that the real one lacks, and can choose the wrong order.", "r²SCAN's large moments on V made several metals' volumes over 5% too large in our tests."], "values": {"log_moment_slope_with_log_volume": 2.28, "hydrostatic_bulk_modulus_GPa": 136}, "structure": {"cell": {"a": 4.276, "b": 5.962, "c": 8.775}, "sites": [["V", "2a", 0, 0, 0], ["V", "2b", 0.5, 0, 0.267], ["V", "4d", 0, 0.2608, 0.7492], ["V", "4e", 0.5, 0.2591, 0.5222], ["Zn", "2a", 0, 0, 0.4993], ["Al", "2b", 0.5, 0, 0.7733]], "relaxed_in": "r²SCAN", "starting_structure": "a calculated one from the Alexandria database"}, "ground_state": {"method": "r²SCAN", "program": "dft", "energy_above_hull_meV_per_atom": 28, "magnetic_order": "antiferromagnetic"}, "notes_on_the_results": {"notes": ["With 2% less and more volume (steps of 0.02 in ln V), and the shape and atoms relaxed, in the same magnetic order, the pressure changes by +2.83 and −2.61 GPa, which is a bulk modulus of 136 GPa. Each 1% of volume changes a by 0.27%, b by 0.42% and c by 0.31%.", "The integral of the spin density's size, which is 1.05 μB per atom, changes by −4.71% when squeezed and by +4.43% when stretched, so d ln m/d ln V is 2.28."]}, "run_times": {"this_property": ["r²SCAN relaxation in a fixed cell, 6 runs (16 atoms, 384 k-points, spin-polarised): from 1.7 min (3 steps) to 2.7 min (4 steps) on 16 vCPUs (AMD EPYC), summing to 13 min."]}}